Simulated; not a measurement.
{"formula": "VCu3Au4", "space_group": "Pmma", "property": "orbital make-up of the electronic states", "method": {"name": "r²SCAN, with Löwdin's projections of the states", "program": "our DFT code", "known_error": "In our tests on 61 crystals, our DFT code and VASP agreed within 0.05 eV on a centre and 1 point on a share nine times in ten, but another choice of orbitals often changes a share by 10 to 60% of itself, and typically moves a centre by 0.1 eV, or by 0.3 for an early metal's d and 0.7 for a metal's p."}, "notes": ["Our DFT code projects the states on free atoms' orbitals, made orthogonal by Löwdin's method, and our own script averages over energy, so counts and shares are approximate.", "A shell's centre is the mean energy of the middle 80% of its filled states, over all its element's atoms, and its marks are the means around their 10% and 90% points. Its count includes its share of the bonds, so a formally empty shell has one too.", "Energies are from the Fermi level, and states are counted down to −12 eV, or −17 for V 3d. A shell may have gaps between its marks, so its centre is a mean and needn't be a level. Weight in a distant band can pull a mark far out, and the centre too.", "Densities of states are of both spins, and are converged to about 5%, except beside narrow peaks and in dips. Those at the Fermi level are averaged over about 0.1 eV, so beside a steep edge they take in its tail.", "The rest of the states lies in shells that aren't named, such as most elements' outer s, or in no orbital, as between the atoms. Most metals' empty p shells aren't projected on, so their neighbours' counts and shares take in part of that weight.", "These states are calculated without spin–orbit coupling, which would split Au 5d.", "The remaining notes are on the crystal's structure and ground state.", "r²SCAN can give a metal moments that are too large, or that the real one lacks, and can choose the wrong order."], "values": {"filled_shells": {"V 3d": {"electrons_per_atom": 3.9, "centre_eV": -1.61, "lower_mark_eV": -5.5, "upper_mark_eV": -0.3}, "Cu 3d": {"electrons_per_atom": 9.8, "centre_eV": -2.56, "lower_mark_eV": -4.3, "upper_mark_eV": -1.8}, "Au 5d": {"electrons_per_atom": 9.7, "centre_eV": -5.03, "lower_mark_eV": -6.6, "upper_mark_eV": -2.7}}, "states_at_the_fermi_level_per_eV_per_atom": 0.33, "mean_states_per_eV_per_atom_in_ranges_from_the_fermi_level": {"−1.5 to 0 eV": 0.55, "−0.3 to 0 eV": 0.33, "0 to 0.3 eV": 0.4, "0 to 1.5 eV": 0.42}, "shares_at_the_fermi_level_percent": {"V 3d": 44, "Au 5d": 10, "Cu 3d": 8, "the rest": 37}, "states_at_the_fermi_level_per_eV_per_atom_of_its_element": {"V 3d": 1.17, "Cu 3d": 0.075, "Au 5d": 0.069}}, "structure": {"cell": {"a": 9.068, "b": 5.664, "c": 4.675}, "sites": [["V", "2a", 0, 0, 0], ["Cu", "2b", 0, 0.5, 0], ["Cu", "2e", 0.25, 0, 0.369], ["Cu", "2f", 0.25, 0.5, 0.373], ["Au", "4h", 0, 0.2536, 0.5], ["Au", "4k", 0.25, 0.2537, 0.8819]], "relaxed_in": "r²SCAN", "starting_structure": "a calculated one from the Alexandria database"}, "ground_state": {"method": "r²SCAN", "program": "our DFT code", "energy_above_hull_meV_per_atom": 39, "magnetic_order": "antiferromagnetic"}, "notes_on_the_results": {"notes": ["Within 1.5 eV of the Fermi level the density of states, per eV and atom and averaged over about 0.1 eV, is highest (0.80) at −0.75 eV. Within 1.5 eV of the Fermi level it is lowest (0.31) at −0.10 eV."]}, "run_times": {"this_property": ["Our DFT code, r²SCAN single point with density of states (32 atoms, 175 k-points, 768-point k-mesh for the density of states, spin-polarised): 25 min on 16 vCPUs (Intel Xeon)."]}}